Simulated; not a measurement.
{"formula": "Sc4FeAl", "space_group": "C2/c", "property": "Bader charges", "method": {"name": "r²SCAN, with Bader's analysis of the density", "program": "our DFT code", "known_error": "In our tests on over 100 crystals, our DFT code's and VASP's mean charges of an element differed by 0.01 e in the median, and by about 0.3 e at most, in perchlorates, where our DFT code's match a calculation with all the electrons."}, "notes": ["Sites are numbered by element in the order of the structure's list, and are given only where an element's atoms differ by 0.05 e or more.", "A Bader charge is not an oxidation state: in a salt it's usually smaller, and in an alloy it also counts how the atoms share the space.", "Our own script averages the atoms' charges, and gives any maximum of the density on a bond between two like atoms of a non-metal or metalloid to those atoms.", "Electrons between the atoms, as in an electride, count as an atom's unless the density has a maximum there.", "The remaining notes are on the crystal's structure and ground state.", "r²SCAN puts the magnetic metals Cr, Fe and Co too low in energy beside many of their compounds, so one that has been made can seem unstable, most of all where that element is among its competing phases.", "r²SCAN can give a metal moments that are too large, or that the real one lacks, and can choose the wrong order."], "caution": "The crystal's structure or ground state is in some doubt; see the notes after the results.", "values": {"mean_charges_e": {"Sc": 1.17, "Fe": -2.26, "Al": -2.41}, "charges_of_unlike_sites_e": {"Sc1": 1.12, "Sc2": 1.22}, "mean_basin_volumes_Å3": {"Sc": 15.2, "Fe": 26.6, "Al": 39.8}}, "structure": {"cell": {"a": 8.145, "b": 12.372, "c": 5.379, "beta": 109.92}, "sites": [["Sc", "8f", 0.1122, 0.1729, 0.0615], ["Sc", "8f", 0.2118, 0.4256, 0.3565], ["Fe", "4e", 0, 0.0006, 0.25], ["Al", "4e", 0, 0.6272, 0.25]], "relaxed_in": "r²SCAN", "starting_structure": "a calculated one from the Alexandria database"}, "ground_state": {"method": "r²SCAN", "program": "our DFT code", "energy_above_hull_meV_per_atom": 112, "magnetic_order": "antiferromagnetic", "kind_of_order_is_decided_in_this_method": false}, "notes_on_the_results": {"notes": ["The remaining notes are on the crystal's structure and ground state.", "The magnetic order is undecided, since the lowest states are too close to rank with confidence."]}, "run_times": {"this_property": ["Our DFT code, r²SCAN single point with Bader charges (24 atoms, 180 k-points, spin-polarised): 2.0 min on 16 vCPUs (AMD EPYC)."]}}